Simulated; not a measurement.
{"formula": "La3Ir2Al4", "space_group": "C2/m", "property": "relaxed structure and formation energy", "method": {"name": "r²SCAN", "program": "dft", "known_error": "On alloys and other crystals with few anions or none in our tests, it missed measured formation enthalpies by 0.05 eV per atom and volumes by 1.5% on average. Its competing phases and elements may have used any of our builds. Put on one zero, their energies agreed within 0.13 meV per atom in nine of ten, but about one magnetic run in fifty ended in another state."}, "notes": ["A learned potential took the relaxation's first steps, and DFT finished it. No distortion of lower symmetry was looked for, except any that an order of spins or orbitals brings, so the crystal may be unstable against one.", "The values with spin–orbit coupling rest on a further run, with no atom moved. All the others leave it out.", "The hull is built from a list of measured and predicted phases of these elements, in the same method. Most of those were relaxed by a learned potential and then loosely by DFT, which in a few left the potential's cell as it was.", "In our tests the cohesive energies of 22 transition metals missed by 0.4 eV per atom on average, and a compound carries its elements' errors in proportion.", "The states at the Fermi level are averaged over about 0.1 eV.", "A label such as La1 counts that element's sites, in the structure's order.", "The formation energy is relative to double hcp La, fcc Ir and fcc Al.", "Our list of phases has no other structure of this formula, so none was compared."], "values": {"formation_energy_eV_per_atom": -0.706, "energy_above_hull_meV_per_atom": 86, "cohesive_energy_eV_per_atom": 5.2, "band_gap_eV": 0.0, "states_at_fermi_level_per_eV_per_atom": 0.63, "unenhanced_sommerfeld_coefficient_mJ_per_K2_per_mol_of_atoms": 1.47, "density_g_per_cm3": 7.33, "volume_Å3_per_atom": 22.89, "magnetic_order": "none", "formation_energy_with_spin_orbit_eV_per_atom": -0.7, "band_gap_with_spin_orbit_eV": 0.0, "states_at_fermi_level_with_spin_orbit_per_eV_per_atom": 0.63, "dimensions_of_bonding": 3, "is_polar": false, "nearest_neighbours_Å": {"Ir–Al": 2.46, "La–Ir": 3.07, "La–Al": 3.27}, "neighbours": {"La1": "8 Al (6 at 3.27 and 2 at 3.51 Å) and 4 La at 3.73 Å", "La2": "4 Ir (1 at 3.07, 1 at 3.14 and 2 at 3.32 Å), 8 Al at 3.27 to 3.35 Å and 3 La (2 at 3.73 and 1 at 3.75 Å)", "Ir": "4 Al (1 at 2.46, 2 at 2.50 and 1 at 2.51 Å), 4 La (1 at 3.07, 1 at 3.14 and 2 at 3.32 Å) and 2 Ir at 3.25 Å", "Al1": "3 Ir (2 at 2.50 and 1 at 2.51 Å), 1 Al at 3.03 Å and 6 La (2 at 3.32, 3 at 3.35 and 1 at 3.51 Å)", "Al2": "1 Ir at 2.46 Å, 2 Al at 2.92 Å and 6 La (4 at 3.27 and 2 at 3.29 Å)"}, "lowest_mixture_of_other_formulas": [{"formula": "LaIrAl2", "space_group": "Cmcm", "share_of_atoms": 0.667, "formation_energy_eV_per_atom": -0.871, "structure_is_by_analogy": true}, {"formula": "La5Ir3Al2", "space_group": "I2_13", "share_of_atoms": 0.185, "formation_energy_eV_per_atom": -0.77, "structure_is_by_analogy": true}, {"formula": "LaAl", "space_group": "Cmcm", "share_of_atoms": 0.148, "formation_energy_eV_per_atom": -0.466, "structure_is_from": "the Materials Project"}], "energy_above_that_mixture_meV_per_atom": 86}, "structure": {"cell": {"a": 10.761, "b": 4.611, "c": 8.437, "beta": 100.27}, "sites": [["La", "2a", 0, 0, 0], ["La", "4i", 0.394, 0, 0.2975], ["Ir", "4i", 0.3099, 0, 0.6266], ["Al", "4i", 0.1134, 0, 0.4164], ["Al", "4i", 0.2828, 0, 0.9101]], "relaxed_in": "r²SCAN", "before_relaxation": {"source": "a calculated one from the Alexandria database", "space_group": "C2/m", "cell": {"a": 10.708, "b": 4.628, "c": 8.456, "beta": 100.56}, "sites": [["La", "2a", 0, 0, 0], ["La", "4i", 0.3919, 0, 0.2972], ["Ir", "4i", 0.3109, 0, 0.6272], ["Al", "4i", 0.11, 0, 0.4156], ["Al", "4i", 0.2834, 0, 0.9119]]}}, "notes_on_the_results": {"notes": ["No lower state came from starting with parallel or opposed spins. The first, coarse run had moments, which died in the relaxation."]}, "run_times": {"relaxation_and_ground_state": ["The learned potential PET-MAD, first guess at the structure, which DFT may not use (9 atoms): 11 s on 4 vCPUs (AMD EPYC).", "r²SCAN single point, 3 runs (9 atoms): from 14 s (180 k-points, light settings) to 24 s (50 k-points, spin-polarised) on 4 vCPUs (Intel Xeon), summing to 52 s.", "r²SCAN single point, 8 runs: from 5 s (9 atoms, 180 k-points, spin-polarised, light settings) to 74 s (18 atoms, 90 k-points, spin-polarised, light settings) on 16 vCPUs, summing to 4.0 min.", "r²SCAN relaxation, 2 runs (9 atoms, 200 k-points, spin-polarised, 7 steps): 24 to 91 s each on 16 vCPUs.", "r²SCAN single point with band energies (9 atoms, 240 k-points, bands at 324 k-points): 33 s on 16 vCPUs (Intel Xeon).", "r²SCAN single point with density of states (9 atoms, 98 k-points, 784-point k-mesh for the density of states): 9 s on 16 vCPUs (Intel Xeon).", "r²SCAN+SOC single point with density of states (9 atoms, 98 k-points, 784-point k-mesh for the density of states): 45 s on 16 vCPUs (Intel Xeon).", "Together these used 2.0 vCPU-hours."]}}